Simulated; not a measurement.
{"formula": "Li3B5O8(OH)2", "space_group": "P4_12_12", "property": "refractive index and optical absorption", "method": {"name": "r²SCAN by independent particles, moved to HSE06's gap, without excitons, local fields, phonons or spin–orbit coupling", "program": "dft", "known_error": "In our tests on 54 crystals with direct gaps over 1.2 eV, it missed the refractive index measured below the gap by 3% on average, while Abbe numbers were about a quarter too high, and absorption near the edge was often only half the measured."}, "notes": ["The onsets share the error of HSE06's gap. In our tests on 19 crystals other than halides to which it gave over 6 eV, HSE06 missed the measured gap, mostly an edge of absorption, by 0.65 eV on average, and was usually too narrow.", "The remaining notes are on the crystal's structure and ground state.", "The gap in r²SCAN is typically 20 to 30% too narrow, by our tests."], "values": {"refractive_index_at_long_wavelengths": 1.56, "electronic_permittivity": 2.43, "refractive_index_at_589_nm": 1.57, "birefringence_at_long_wavelengths": 0.002, "birefringence_at_589_nm": 0.002, "abbe_number": 93, "onset_of_direct_absorption_at_1_per_μm_eV": 8.53, "onset_above_band_gap_eV": 0.66, "onset_of_direct_absorption_at_10_per_μm_eV": 9.0, "direct_absorption_at_589_nm_per_μm": 0, "efficiency_of_an_ideal_solar_cell_0.5_μm_thick_by_direct_absorption_percent": 0.0}, "structure": {"cell": {"a": 6.823, "c": 14.522}, "sites": [["Li", "4a", 0.195, 0.195, 0], ["Li", "8b", 0.1359, 0.8492, 0.843], ["H", "8b", 0.0085, 0.4057, 0.2353], ["B", "4a", 0.9378, 0.9378, 0], ["B", "8b", 0.0069, 0.7468, 0.1434], ["B", "8b", 0.24, 0.2512, 0.7725], ["O", "8b", 0.0387, 0.2665, 0.2382], ["O", "8b", 0.05, 0.3083, 0.7295], ["O", "8b", 0.0951, 0.8547, 0.5197], ["O", "8b", 0.1266, 0.1759, 0.5822], ["O", "8b", 0.1983, 0.7217, 0.1207]], "relaxed_in": "r²SCAN", "starting_structure": "a measured one from the Crystallography Open Database"}, "ground_state": {"method": "r²SCAN", "program": "dft", "energy_above_hull_meV_per_atom": 0, "magnetic_order": "none"}, "notes_on_the_results": {"notes": ["Every transition is moved up by 1.27 eV, which makes the least direct gap 7.94 eV, as in HSE06. The band gap in HSE06 is 7.88 eV, and without phonons nothing is absorbed between the two.", "The transition across r²SCAN's least direct gap, at Γ, is weak: its Kane energy 2|p|²/m is 0.02 eV, as a mean over polarisations (0.02 across c and 0.00 along c). That is summed over the 2 transitions within about 0.03 eV of the lowest. The first transition at that point whose mean Kane energy is 1 eV or more lies 0.81 eV higher.", "Direct absorption that is under 1 per μm, but can still matter in a thick piece, begins at the least direct gap of 7.94 eV.", "Some polarisation reaches 1 per μm at 8.38 eV, and at 8.62 eV all of them do, a spread of 0.24 eV. By axis, it is first reached at 8.62 eV across c and 8.38 eV along c.", "Up to 15 eV, the mean ε₂, smoothed by 0.1 eV, has a peak of 1.8 at 10.7 eV."]}, "run_times": {"this_property": ["HSE06 single point with band energies (80 atoms, 8 k-points, bands at 4 k-points): 50 s on 16 vCPUs (AMD EPYC).", "r²SCAN single point with independent-particle optics (80 atoms, 32 k-points, 16-point k-mesh for the optics, 368 bands, k·p interpolation between the k-points): 53 s on 16 vCPUs (AMD EPYC).", "r²SCAN single point with independent-particle optics (80 atoms, 32 k-points, 1 k-point for the optics, 139 empty bands): 25 s on 16 vCPUs (AMD EPYC).", "Together these used 34 vCPU-minutes."]}}